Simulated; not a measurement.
{"formula": "Ba4TiSb4", "space_group": "P4_2/nmc", "property": "point defect", "of": {"defect": "K on Ba's site"}, "method": {"name": "HSE06 supercell at one k-point, with the atoms held where r²SCAN+rVV10 left them after a search in PBEsol, and corrected for its size", "program": "VASP 6.6.1, with our DFT code for the band gap and the permittivities, and pydefect 0.10.1 for the correction"}, "notes": ["Charges from +1 to −1 were calculated, in a supercell of 54 atoms whose images lie 10.0 Å apart. There, at one mean-value k-point, away from Γ, VASP relaxed eight defect structures with PBEsol, and then, with r²SCAN+rVV10, the best at each charge that the defect held. A relaxation stops, often at its first step in the second functional, once it is predicted to gain under 4 meV more in the first or 8 meV in the second, and that gain is counted. One that runs out of steps may have up to 50 meV left. The size correction (after Kumagai and Oba) uses a static permittivity of 16.5 to 17.0 by axis.", "The remaining notes are on the crystal's structure and ground state.", "Without spin–orbit coupling, a narrow gap in r²SCAN+rVV10 of a compound of Sb, Te, Hg or Tl can be too wide as well as too narrow.", "With spin–orbit coupling a gap in r²SCAN+rVV10 is usually too narrow, so it needn't be nearer the real one than the gap without."], "caution": "Some of these results are doubtful; see the notes after them.", "values": {"stable_charges": null, "transition_levels": null}, "structure": {"origin_choice": 2, "cell": {"a": 9.975, "c": 7.267}, "sites": [["Ba", "8g", 0.25, 0.0228, 0.5653], ["Ti", "2a", 0.75, 0.25, 0.75], ["Sb", "8g", 0.25, 0.5249, 0.0484]], "relaxed_in": "r²SCAN+rVV10", "starting_structure": "a calculated one from the Alexandria database"}, "ground_state": {"method": "r²SCAN+rVV10", "program": "our DFT code", "energy_above_hull_meV_per_atom": 17, "magnetic_order": "none"}, "notes_on_the_results": {"notes": ["VASP then ran HSE06 on four of the defect's structures and on the perfect cell, with the atoms held. Those are the states that were stable in r²SCAN or might become so, and the hybrid hasn't tested any other charge. The valence-band top is the perfect cell's highest level, moved by r²SCAN's step from its k-point to the true top, and the gap of 1.1 eV is HSE06's by our DFT code. These values leave out spin–orbit coupling, which narrows the ground state's gap by 0.15 eV.", "Its levels in HSE06 aren't settled, since not every run finished soundly.", "Counting from the valence-band top, the study from r²SCAN+rVV10's energies, in the same gap, has (0/−1) at 0.12 eV.", "These further numbers aren't settled. By HSE06's own states, at 0 and −1, (0/−1) lies 0.12 eV above the valence-band top.", "The remaining notes are on the crystal's structure and ground state.", "Another structure of this formula, one built by analogy with a form of Ba₄TiAs₄, in space group P-43n, lies 17 meV per atom below the crystal."], "on_the_method": {"known_error": "Only two deep acceptors' levels were checked, which were 0.06 and 0.13 eV deeper than measured."}}, "run_times": {"this_property": ["Our DFT code, r²SCAN single point, 2 runs (18 atoms): 16 s (16 k-points) and 27 s (54 k-points) on 4 vCPUs (AMD EPYC).", "Our DFT code, r²SCAN single point with band energies, 3 runs (18 atoms, 54 k-points): from 12 s (bands at 9 k-points) to 19 s (bands at 38 k-points) on 16 vCPUs (AMD EPYC), summing to 43 s.", "Our DFT code, HSE06 single point with band energies (18 atoms, 36 k-points, bands at 5 k-points): 5.9 min on 32 vCPUs (Intel Xeon).", "Our DFT code, r²SCAN single point with band energies (18 atoms, 36 k-points, bands at 4 k-points): 32 s on 4 vCPUs (Intel Xeon).", "Our DFT code, r²SCAN DFPT Γ-point phonons, permittivity and Born charges with their ground state (18 atoms, 54 k-points, further k-points of its own for the field's response): 1.8 min on 16 vCPUs (AMD EPYC).", "pydefect, finite-size charge corrections, 14 runs: 2 to 3 s each on 4 vCPUs, summing to 33 s.", "Its runs, timed or not, include those on the perfect crystal, and the semilocal search for the defect's structures."]}}